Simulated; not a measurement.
{"material": "Ba₀.₅Sr₀.₅ZrO₃/Ba₀.₅Pb₀.₅TiO₃ on Ba₀.₅Ca₀.₅HfO₃(001)", "family": "junctions of perovskite oxides", "design": {"substrate": "Ba0.5Ca0.5HfO3", "face": "001", "first": "Ba0.5Sr0.5ZrO3", "second": "Ba0.5Pb0.5TiO3"}, "junction": "Ba₀.₅Sr₀.₅ZrO₃/Ba₀.₅Pb₀.₅TiO₃ on Ba₀.₅Ca₀.₅HfO₃(001)", "structure": "perovskite", "substrate": "Ba₀.₅Ca₀.₅HfO₃", "face": "(001)", "method": {"program": "dft", "version": "0.2.0 for most permittivities and relaxations of superlattices", "settings": "PAW at 520 eV. Each layer is relaxed in r²SCAN as a strained bulk crystal. Its band edges are those of a dielectric-dependent hybrid, which is PBE0 with its share of exact exchange set once to the inverse of the layer's electronic permittivity in r²SCAN. r²SCAN adds the shifts from a finer k-mesh and from spin–orbit coupling. The potentials at the atoms of an r²SCAN superlattice line up the two layers, whose middles are held while the interfaces relax, and the barriers are the mean of its two interfaces'."}, "check_against_measurements": {"summary": "The barrier for holes was compared with five measured junctions (Schafranek et al., 2011; Treske et al., 2015; Baniecki et al., 2017; Kim et al., 2019; Hoffmann et al., 2026), which are too few for a verdict. Two of the five are photoemission values that their authors think 0.3 and 0.4 eV too small, and two more junctions were left out since laboratories disagree. Its mean error was 0.58 eV in a value, more than the measured values' mean size of 0.34 eV, and 0.43 eV in a change between two junctions, which beats predicting no change (0.73 eV) only through one of the five. Two barriers calculated as 1.1 eV were measured as 0.16 and 0.30 eV, and one calculated as −0.54 eV as 0.15 eV. HSE06, which hadn't been chosen beforehand, did better on the same five, with 0.37 eV in a value and 0.16 eV in a change. The barrier for electrons did worse than predicting no change, with a mean error of 1.2 eV on six junctions, whose values were derived from valence offsets and gaps, or from tunnelling fits that their authors call underestimates (Kim et al., 2017 and 2019; Cho et al., 2021). Alloys and the gaps are unchecked.", "properties": {"barrier for holes": {"bar": "missed, with too few cases, an error in a change of 0.43 eV, against a bar of 0.35 and 0.73 for predicting no change, and an error in a value of 0.58 eV, against a bar of 0.17", "least_change_taken_as_resolved": "0.75 eV"}}, "failed": {"barrier for electrons": "an error in a change of 0.83 eV, against a bar of 0.13 and 0.27 for predicting no change"}}, "warnings": "An alloy is one small ordered cell, the interfaces are undoped, and the atoms don't vibrate. Whether a layer could be grown, or would relax its strain, separate or take another structure, is untested. Each bulk layer keeps a centre of inversion, so a ferroelectric is calculated unpolarised. The superlattice's free planes can polarise. In five junctions with a titanate, barring their moves in the plane changed the r²SCAN line-up by up to 0.05 eV. Relaxed in the DFT code's r²SCAN, eleven alloys' lattice constants lay from 0.1% below to 0.8% above the interpolated ones, so an alloy's strains can be out by that much. Two B cations in equal amounts are in rock-salt order, whose gap may be far from a random alloy's. The layers share an AO plane at one interface and a BO₂ plane at the other, and the barriers are the mean of the two. Those planes leave no charge even where the cations' valences differ, so any electron gas is left out.", "definitions": "The barrier for electrons is the second layer's conduction edge less the first's, and that for holes is the first's valence edge less the second's. Of the four methods, the last is the result, and the only one that the check against measurements speaks of. The substrate only sets the lattice in the plane. Strain is positive under tension, against a lattice that in an alloy is interpolated linearly between calculated ones.", "barriers_from_the_first_layer_into_the_second_eV": {"r²SCAN": {"electrons": -1.606, "holes": -0.508}, "HSE06": {"electrons": -1.485, "holes": -0.772}, "dielectric-dependent hybrid": {"electrons": -1.758, "holes": -1.134}, "that hybrid with spin–orbit coupling": {"electrons": -1.752, "holes": -1.143}}, "calculated_alignment": "straddling (type I)", "layers": [{"material": "Ba₀.₅Sr₀.₅ZrO₃", "is_an_ordered_model_of_an_alloy": true, "strains_along_the_cell_vectors_in_the_plane_percent": [-1.8, -1.8], "principal_strains_in_the_plane_percent": [-1.8, -1.8], "strain_along_the_growth_percent": 1.87, "mean_bonds_A": {"Zr–O": 2.091}, "mean_B_O_B_angles_degrees": {"in the plane": 158.5, "across the plane": 179.9}, "electronic_permittivity_r2scan": 4.38, "share_of_exact_exchange": 0.228, "orbitals_of_the_edges_r2scan": {"valence": {"O 2p": 0.993}, "conduction": {"O 2p": 0.024, "Zr 4d": 0.975}}, "gap_eV": {"r²SCAN": 4.049, "HSE06": 5.023, "dielectric-dependent hybrid": 5.579, "that hybrid with spin–orbit coupling": 5.555}, "structure_before_relaxing_A": {"symbols": ["O", "O", "O", "O", "O", "O", "O", "O", "O", "O", "O", "O", "Zr", "Zr", "Zr", "Zr", "Ba", "Sr", "Ba", "Sr"], "cell": [[5.774, 0.0, 0.0], [0.0, 5.774, 0.0], [0.0, 0.0, 8.406255]], "positions": [[1.29915, 1.58785, -0.210171], [4.18615, 1.29915, 0.210171], [1.58785, 4.47485, -0.210171], [4.47485, 4.18615, 0.210171], [0.28868, 0.0, 2.101564], [2.59832, 2.887, 2.101564], [1.58785, 1.29915, 4.413299], [4.47485, 1.58785, 3.992957], [1.29915, 4.18615, 4.413299], [4.18615, 4.47485, 3.992957], [-0.28868, 0.0, 6.304692], [3.17568, 2.887, 6.304692], [0.0, 0.0, 0.0], [2.887, 2.887, 0.0], [0.0, 0.0, 4.203128], [2.887, 2.887, 4.203128], [2.887, 0.0, 2.101564], [0.0, 2.887, 2.101564], [2.887, 0.0, 6.304692], [0.0, 2.887, 6.304692]]}, "structure_after_relaxing_A": {"symbols": ["O", "O", "O", "O", "O", "O", "O", "O", "O", "O", "O", "O", "Zr", "Zr", "Zr", "Zr", "Ba", "Sr", "Ba", "Sr"], "cell": [[5.774, 0.0, 0.0], [0.0, 5.774, 0.0], [0.0, -0.000242, 8.47054]], "positions": [[1.150274, 1.736474, 8.469328], [4.076377, 1.189393, 0.000766], [1.697623, 4.584365, 8.469774], [4.623726, 4.037284, 0.001212], [0.001189, -6.1e-05, 2.117635], [2.884899, 2.886939, 2.117635], [1.697623, 1.189272, 4.236036], [4.623726, 1.736595, 4.234058], [1.150274, 4.037163, 4.236482], [4.076377, 4.584486, 4.234504], [5.772811, -0.000182, 6.352905], [2.889101, 2.886818, 6.352905], [0.0, -0.0, 0.0], [2.887, 2.887, 0.0], [0.0, -0.000121, 4.23527], [2.887, 2.886879, 4.23527], [2.887285, -6.1e-05, 2.117635], [0.000851, 2.886939, 2.117635], [2.886715, -0.000182, 6.352905], [-0.000851, 2.886818, 6.352905]]}}, {"material": "Ba₀.₅Pb₀.₅TiO₃", "is_an_ordered_model_of_an_alloy": true, "strains_along_the_cell_vectors_in_the_plane_percent": [3.0, 3.0], "principal_strains_in_the_plane_percent": [3.0, 3.0], "strain_along_the_growth_percent": -2.05, "mean_bonds_A": {"Ti–O": 2.008}, "mean_B_O_B_angles_degrees": {"in the plane": 179.3, "across the plane": 180.0}, "electronic_permittivity_r2scan": 6.79, "share_of_exact_exchange": 0.147, "orbitals_of_the_edges_r2scan": {"valence": {"O 2p": 0.77, "Pb 6s": 0.229}, "conduction": {"Ti 3d": 0.998}}, "gap_eV": {"r²SCAN": 1.935, "HSE06": 2.766, "dielectric-dependent hybrid": 2.687, "that hybrid with spin–orbit coupling": 2.66}, "structure_before_relaxing_A": {"symbols": ["O", "O", "O", "O", "O", "O", "O", "O", "O", "O", "O", "O", "Ti", "Ti", "Ti", "Ti", "Ba", "Pb", "Ba", "Pb"], "cell": [[5.774, 0.0, 0.0], [0.0, 5.774, 0.0], [0.0, 0.0, 7.789762]], "positions": [[1.29915, 1.58785, -0.194721], [4.18615, 1.29915, 0.194721], [1.58785, 4.47485, -0.194721], [4.47485, 4.18615, 0.194721], [0.288733, 0.0, 1.947441], [2.598267, 2.887, 1.947441], [1.29915, 1.58785, 4.089603], [4.18615, 1.29915, 3.70016], [1.58785, 4.47485, 4.089603], [4.47485, 4.18615, 3.70016], [-0.288733, 0.0, 5.842322], [3.175733, 2.887, 5.842322], [0.0, 0.0, 0.0], [2.887, 2.887, 0.0], [0.0, 0.0, 3.894881], [2.887, 2.887, 3.894881], [2.887, 0.0, 1.947441], [0.0, 2.887, 1.947441], [2.887, 0.0, 5.842322], [0.0, 2.887, 5.842322]]}, "structure_after_relaxing_A": {"symbols": ["O", "O", "O", "O", "O", "O", "O", "O", "O", "O", "O", "O", "Ti", "Ti", "Ti", "Ti", "Ba", "Pb", "Ba", "Pb"], "cell": [[5.774, 0.0, 0.0], [0.0, 5.774, 0.0], [0.0, 0.0, 7.766502]], "positions": [[1.434111, 1.45289, 7.765686], [4.339873, 1.452874, 0.000541], [1.434127, 4.321126, 7.765961], [4.339889, 4.32111, 0.000816], [0.000706, -1.4e-05, 1.941626], [2.886823, 2.886859, 1.941626], [1.434111, 1.45289, 3.884067], [4.339873, 1.452874, 3.88271], [1.434127, 4.321126, 3.883793], [4.339889, 4.32111, 3.882435], [5.773294, 1.4e-05, 5.824877], [2.887177, 2.887141, 5.824877], [0.0, 0.0, 0.0], [2.887, 2.887, 0.0], [0.0, 0.0, 3.883251], [2.887, 2.887, 3.883251], [2.8866, 0.000108, 1.941626], [-0.002106, 2.88753, 1.941626], [2.8874, -0.000108, 5.824877], [0.002106, 2.88647, 5.824877]]}}], "superlattice": {"thicknesses_A": {"Ba₀.₅Pb₀.₅TiO₃": 21.4, "Ba₀.₅Sr₀.₅ZrO₃": 27.5}, "atoms_held": [1, 3, 6, 8, 11, 14, 17, 20, 23, 26, 29, 31, 34, 36, 39, 42, 45, 48, 51, 53, 56, 59, 63, 66, 70, 73, 76, 79, 82, 85, 89, 92, 95, 98, 102, 105, 108, 111, 115, 118], "structure_before_relaxing_A": {"symbols": ["O", "O", "O", "O", "O", "O", "O", "O", "O", "O", "O", "O", "O", "O", "O", "O", "O", "O", "O", "O", "O", "O", "O", "O", "O", "O", "O", "O", "O", "O", "O", "O", "O", "Ti", "Ti", "Ti", "Ti", "Ti", "Ti", "Ti", "Ti", "Ti", "Ti", "Ti", "Ba", "Ba", "Ba", "Pb", "Pb", "Pb", "Ba", "Ba", "Pb", "Pb", "Pb", "O", "O", "O", "O", "O", "O", "O", "O", "O", "O", "O", "O", "O", "O", "O", "O", "O", "O", "O", "O", "O", "O", "O", "O", "O", "O", "O", "O", "O", "O", "O", "O", "O", "O", "O", "O", "O", "O", "O", "Zr", "Zr", "Zr", "Zr", "Zr", "Zr", "Zr", "Zr", "Zr", "Zr", "Zr", "Zr", "Zr", "Ba", "Ba", "Ba", "Sr", "Sr", "Sr", "Ba", "Ba", "Ba", "Ba", "Sr", "Sr", "Sr"], "cell": [[5.774, 0.0, 0.0], [0.0, 5.774, 0.0], [0.0, -0.000786, 48.887136]], "positions": [[1.434111, 1.452104, 48.886319], [1.434111, 1.45289, 7.765686], [1.434111, 1.45289, 15.532188], [4.339873, 1.452874, 7.767043], [4.339873, 1.452874, 15.533545], [1.434127, 4.320339, 48.886594], [1.434127, 4.321126, 7.765961], [1.434127, 4.321126, 15.532463], [4.339889, 4.32111, 7.767318], [4.339889, 4.32111, 15.53382], [0.000706, -1.4e-05, 1.941626], [0.000706, -1.4e-05, 9.708128], [0.000706, -1.4e-05, 17.47463], [2.886823, 2.886859, 1.941626], [2.886823, 2.886859, 9.708128], [2.886823, 2.886859, 17.47463], [1.434111, 1.45289, 3.884067], [1.434111, 1.45289, 11.650569], [1.434111, 1.45289, 19.417071], [4.339873, 1.452874, 3.88271], [4.339873, 1.452874, 11.649212], [4.339873, 1.452874, 19.415714], [1.434127, 4.321126, 3.883793], [1.434127, 4.321126, 11.650295], [1.434127, 4.321126, 19.416797], [4.339889, 4.32111, 3.882435], [4.339889, 4.32111, 11.648937], [4.339889, 4.32111, 19.415439], [5.773294, 1.4e-05, 5.824877], [5.773294, 1.4e-05, 13.591379], [2.887177, 2.887141, 5.824877], [2.887177, 2.887141, 13.591379], [2.887177, 2.887141, 21.357881], [0.0, 0.0, -0.0], [0.0, 0.0, 7.766502], [0.0, 0.0, 15.533004], [2.887, 2.887, 7.766502], [2.887, 2.887, 15.533004], [0.0, 0.0, 3.883251], [0.0, 0.0, 11.649753], [0.0, 0.0, 19.416255], [2.887, 2.887, 3.883251], [2.887, 2.887, 11.649753], [2.887, 2.887, 19.416255], [2.8866, 0.000108, 1.941626], [2.8866, 0.000108, 9.708128], [2.8866, 0.000108, 17.47463], [5.771894, 2.88753, 1.941626], [5.771894, 2.88753, 9.708128], [5.771894, 2.88753, 17.47463], [2.8874, 5.773892, 5.824877], [2.8874, -0.000108, 13.591379], [0.002106, 2.88647, 5.824877], [0.002106, 2.88647, 13.591379], [0.002106, 2.88647, 21.357881], [1.150274, 1.736656, 23.474304], [1.150274, 1.736414, 31.944844], [1.150274, 1.736172, 40.415384], [4.076377, 1.189333, 23.476282], [4.076377, 1.189091, 31.946822], [4.076377, 1.188849, 40.417362], [4.076377, 1.189393, 0.000766], [1.697623, 4.584547, 23.47475], [1.697623, 4.584305, 31.94529], [1.697623, 4.584063, 40.41583], [4.623726, 4.037224, 23.476728], [4.623726, 4.036982, 31.947268], [4.623726, 4.03674, 40.417808], [4.623726, 4.037284, 0.001212], [0.001189, -0.000121, 25.59315], [0.001189, -0.000363, 34.06369], [0.001189, -0.000605, 42.53423], [2.884899, 2.886879, 25.59315], [2.884899, 2.886637, 34.06369], [2.884899, 2.886395, 42.53423], [1.697623, 1.189212, 27.711551], [1.697623, 1.18897, 36.182092], [1.697623, 1.188728, 44.652632], [4.623726, 1.736535, 27.709574], [4.623726, 1.736293, 36.180114], [4.623726, 1.736051, 44.650654], [1.150274, 4.037103, 27.711997], [1.150274, 4.036861, 36.182537], [1.150274, 4.036619, 44.653078], [4.076377, 4.584426, 27.71002], [4.076377, 4.584184, 36.18056], [4.076377, 4.583942, 44.6511], [5.772811, -0.0, 21.35788], [5.772811, -0.000242, 29.82842], [5.772811, -0.000484, 38.29896], [5.772811, -0.000726, 46.7695], [2.889101, 2.886758, 29.82842], [2.889101, 2.886516, 38.29896], [2.889101, 2.886274, 46.7695], [0.0, -6e-05, 23.475516], [0.0, -0.000302, 31.946056], [0.0, -0.000544, 40.416596], [2.887, 2.88694, 23.475516], [2.887, 2.886698, 31.946056], [2.887, 2.886456, 40.416596], [2.887, 2.887, 0.0], [0.0, -0.000181, 27.710786], [0.0, -0.000423, 36.181326], [0.0, -0.000665, 44.651865], [2.887, 2.886819, 27.710786], [2.887, 2.886577, 36.181326], [2.887, 2.886335, 44.651865], [2.887285, -0.000121, 25.59315], [2.887285, -0.000363, 34.06369], [2.887285, -0.000605, 42.53423], [0.000851, 2.886879, 25.59315], [0.000851, 2.886637, 34.06369], [0.000851, 2.886395, 42.53423], [2.886715, -0.0, 21.35788], [2.886715, -0.000242, 29.82842], [2.886715, -0.000484, 38.29896], [2.886715, -0.000726, 46.7695], [5.773149, 2.886758, 29.82842], [5.773149, 2.886516, 38.29896], [5.773149, 2.886274, 46.7695]]}, "structure_after_relaxing_A": {"symbols": ["O", "O", "O", "O", "O", "O", "O", "O", "O", "O", "O", "O", "O", "O", "O", "O", "O", "O", "O", "O", "O", "O", "O", "O", "O", "O", "O", "O", "O", "O", "O", "O", "O", "Ti", "Ti", "Ti", "Ti", "Ti", "Ti", "Ti", "Ti", "Ti", "Ti", "Ti", "Ba", "Ba", "Ba", "Pb", "Pb", "Pb", "Ba", "Ba", "Pb", "Pb", "Pb", "O", "O", "O", "O", "O", "O", "O", "O", "O", "O", "O", "O", "O", "O", "O", "O", "O", "O", "O", "O", "O", "O", "O", "O", "O", "O", "O", "O", "O", "O", "O", "O", "O", "O", "O", "O", "O", "O", "O", "Zr", "Zr", "Zr", "Zr", "Zr", "Zr", "Zr", "Zr", "Zr", "Zr", "Zr", "Zr", "Zr", "Ba", "Ba", "Ba", "Sr", "Sr", "Sr", "Ba", "Ba", "Ba", "Ba", "Sr", "Sr", "Sr"], "cell": [[5.774, 0.0, 0.0], [0.0, 5.774, 0.0], [0.0, -0.000786, 48.887136]], "positions": [[1.373812, 1.383632, 48.718504], [1.434111, 1.45289, 7.765686], [1.499644, 1.465086, 15.528071], [4.339873, 1.452874, 7.767043], [4.402894, 1.401369, 15.540977], [1.414888, 4.356007, 48.772187], [1.434127, 4.321126, 7.765961], [1.515403, 4.28576, 15.526893], [4.339889, 4.32111, 7.767318], [4.422965, 4.350976, 15.555802], [-0.001906, -0.120753, 1.927826], [0.000706, -1.4e-05, 9.708128], [0.055066, -0.051075, 17.483546], [2.908524, 2.826856, 1.972491], [2.886823, 2.886859, 9.708128], [3.025072, 2.880697, 17.489349], [1.4277, 1.381515, 3.889757], [1.434111, 1.45289, 11.650569], [1.49855, 1.434585, 19.449192], [4.355641, 1.375774, 3.893122], [4.339873, 1.452874, 11.649212], [4.401134, 1.39162, 19.423446], [1.480604, 4.24448, 3.864275], [1.434127, 4.321126, 11.650295], [1.521278, 4.278723, 19.433374], [4.307507, 4.236305, 3.861835], [4.339889, 4.32111, 11.648937], [4.436146, 4.338047, 19.425749], [5.773826, -0.122506, 5.819492], [5.773294, 1.4e-05, 13.591379], [2.899412, 2.879065, 5.84501], [2.887177, 2.887141, 13.591379], [3.030664, 2.893469, 21.354689], [-0.003001, 0.073556, -0.169002], [0.0, 0.0, 7.766502], [-0.139018, 0.036296, 15.549797], [2.887, 2.887, 7.766502], [2.682689, 2.885371, 15.533711], [0.000237, 0.240743, 3.85541], [0.0, 0.0, 11.649753], [-0.117073, 0.081, 19.433034], [2.875425, 3.018856, 3.887713], [2.887, 2.887, 11.649753], [2.660494, 2.882975, 19.437343], [2.881414, 0.059185, 1.907942], [2.8866, 0.000108, 9.708128], [2.813245, 0.005222, 17.484928], [5.736769, 3.255136, 1.982395], [5.771894, 2.88753, 9.708128], [5.456528, 3.038053, 17.472657], [2.885419, 5.824548, 5.833382], [2.8874, -0.000108, 13.591379], [-0.02194, 3.11688, 5.874319], [0.002106, 2.88647, 13.591379], [-0.275934, 3.088172, 21.31584], [1.218085, 1.666629, 23.638669], [1.150274, 1.736414, 31.944844], [1.149154, 1.735432, 40.410132], [4.090818, 1.205567, 23.504863], [4.076377, 1.189091, 31.946822], [4.075979, 1.186939, 40.407351], [4.352646, 1.334044, -0.17439], [1.681917, 4.566968, 23.516858], [1.697623, 4.584305, 31.94529], [1.694284, 4.580931, 40.417616], [4.590947, 4.066009, 23.498541], [4.623726, 4.036982, 31.947268], [4.622036, 4.038234, 40.417465], [4.416625, 4.300183, -0.109405], [-0.042573, -0.058728, 25.613367], [0.001189, -0.000363, 34.06369], [-0.00326, 0.016555, 42.533744], [2.954427, 2.922052, 25.611424], [2.884899, 2.886637, 34.06369], [2.899734, 2.871134, 42.519758], [1.684029, 1.201791, 27.699168], [1.697623, 1.18897, 36.182092], [1.701231, 1.178739, 44.643147], [4.617258, 1.736704, 27.727497], [4.623726, 1.736293, 36.180114], [4.627599, 1.729051, 44.667373], [1.149828, 4.04215, 27.720304], [1.150274, 4.036861, 36.182537], [1.153836, 4.03774, 44.624024], [4.070754, 4.587949, 27.755371], [4.076377, 4.584184, 36.18056], [4.084529, 4.577468, 44.628265], [5.791889, -0.090285, 21.369866], [5.779796, 0.005426, 29.836033], [5.772811, -0.000484, 38.29896], [5.776043, -0.067375, 46.788011], [2.876874, 2.88137, 29.835819], [2.889101, 2.886516, 38.29896], [2.882844, 2.894022, 46.718291], [-0.012504, 0.021853, 23.5094], [0.0, -0.000302, 31.946056], [-0.001011, -0.000416, 40.412526], [2.854933, 2.892681, 23.519753], [2.887, 2.886698, 31.946056], [2.886446, 2.883617, 40.408796], [2.878152, 2.911609, -0.095575], [-0.008827, 0.001444, 27.722502], [0.0, -0.000423, 36.181326], [0.000814, 0.000993, 44.639968], [2.884026, 2.893623, 27.725752], [2.887, 2.886577, 36.181326], [2.886336, 2.882247, 44.626128], [2.875846, 0.007693, 25.606752], [2.887285, -0.000363, 34.06369], [2.886981, -0.006165, 42.526469], [-0.037466, 2.916306, 25.614274], [0.000851, 2.886637, 34.06369], [-0.008052, 2.880877, 42.532372], [2.838566, 0.016507, 21.385003], [2.880215, 0.006348, 29.834686], [2.886715, -0.000484, 38.29896], [2.887849, -0.003038, 46.772482], [5.773622, 2.888649, 29.833455], [5.773149, 2.886516, 38.29896], [5.767728, 2.948912, 46.807023]]}}, "run_times": ["r²SCAN relaxation of a strained layer in the DFT code, 4 runs (20 atoms): 24 to 81 s each on 16 vCPUs (AMD EPYC, Intel Xeon).", "r²SCAN bands and permittivity of a strained layer in the DFT code, 2 runs (20 atoms): 64 to 171 s each on 16 vCPUs (AMD EPYC, Intel Xeon).", "r²SCAN, HSE06, dielectric-dependent hybrid and spin–orbit levels of a strained layer in the DFT code, 2 runs (20 atoms): 165 to 370 s each on 16 vCPUs (AMD EPYC, Intel Xeon).", "r²SCAN relaxation of the superlattice (120 atoms): 438 s on 16 vCPUs (Intel Xeon)."]}